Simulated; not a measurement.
{"series": "Responses to fields and strains: ZrO2 with 1 Sr on cation sites, 1 anion vacancy and n uncompensated anion vacancies, in a cell of 32 formula units, stress-free", "what_changes": "the number n", "about": "These values are gathered from the members' own records, and the series may have further members that aren't given here. A pair of members is compared in the methods that have both. The methods disagree on it if two put it in opposite orders, each by more than any stated margin, and it's otherwise too close to tell if one is within that margin. Signs are counted likewise. A percentage is null where the mean size is within the margin. Agreement between methods doesn't show that they're right.", "quantities": [{"quantity": "the polar phase's mean static permittivity", "methods_and_checks": ["DFT, for one domain at 0 K, from structures that the learned potential PET-MAD proposed. Each functional has its own relaxations. Against measurements, the static permittivity of stress-free cells in r²SCAN+rVV10 had errors of −31 to +145% (8 values) in HfO2 and its alloys and −11 to +27% (6 values) in ZrO2 and its alloys."], "members": [{"member": "n = 0 (Zr31SrO63)", "r²SCAN+rVV10": 25.2, "r²SCAN": 26.0, "PBEsol": 26.5, "LDA": 24.8, "HSE06": 25.1}, {"member": "n = 1 (Zr31SrO62)", "r²SCAN+rVV10": 25.5, "r²SCAN": 26.3, "PBEsol": 27.0, "LDA": 25.3, "HSE06": 25.3}, {"member": "n = 2 (Zr31SrO61)", "r²SCAN+rVV10": 26.0, "r²SCAN": 26.7, "PBEsol": 27.5, "LDA": 26.2, "HSE06": 25.7}], "agreement": {"margin": 0.3, "all methods": {"on_each_member's_sign": {"agree": 3, "disagree": 0}, "on_each_pair's_order": {"agree": 2, "disagree": 0, "too_close_to_tell": 1}}, "r²SCAN against r²SCAN+rVV10": {"on_each_member's_sign": {"agree": 3, "disagree": 0}, "on_each_pair's_order": {"agree": 2, "disagree": 0, "too_close_to_tell": 1}, "mean_difference": 0.767, "mean_absolute_difference_as_percent_of_the_mean_size": 3.0, "mean_absolute_difference_in_changes_between_members_as_percent_of_their_mean_size": 12.5}, "PBEsol against r²SCAN+rVV10": {"on_each_member's_sign": {"agree": 3, "disagree": 0}, "on_each_pair's_order": {"agree": 2, "disagree": 0, "too_close_to_tell": 1}, "mean_difference": 1.43, "mean_absolute_difference_as_percent_of_the_mean_size": 5.6, "mean_absolute_difference_in_changes_between_members_as_percent_of_their_mean_size": 25.0}, "LDA against r²SCAN+rVV10": {"on_each_member's_sign": {"agree": 3, "disagree": 0}, "on_each_pair's_order": {"agree": 2, "disagree": 0, "too_close_to_tell": 1}, "mean_difference": -0.133, "mean_absolute_difference_as_percent_of_the_mean_size": 1.0, "mean_absolute_difference_in_changes_between_members_as_percent_of_their_mean_size": 75.0}, "HSE06 against r²SCAN+rVV10": {"on_each_member's_sign": {"agree": 3, "disagree": 0}, "on_each_pair's_order": {"agree": 2, "disagree": 0, "too_close_to_tell": 1}, "mean_difference": -0.2, "mean_absolute_difference_as_percent_of_the_mean_size": 0.8, "mean_absolute_difference_in_changes_between_members_as_percent_of_their_mean_size": 25.0}}}, {"quantity": "the polar phase's e33, in C/m²", "methods_and_checks": ["DFT, for one domain at 0 K, from structures that the learned potential PET-MAD proposed. Each functional has its own relaxations. Signs are for an axis along the polarisation, as counted from the fluorite structure. This quantity wasn't checked against measurements in HfO2 or ZrO2."], "members": [{"member": "n = 0 (Zr31SrO63)", "r²SCAN+rVV10": -1.6, "r²SCAN": -1.4, "PBEsol": -1.49, "LDA": -1.74, "HSE06": -1.31}, {"member": "n = 1 (Zr31SrO62)", "r²SCAN+rVV10": -1.71, "r²SCAN": -1.48, "PBEsol": -1.59, "LDA": -1.86, "HSE06": -1.35}, {"member": "n = 2 (Zr31SrO61)", "r²SCAN+rVV10": -1.89, "r²SCAN": -1.61, "PBEsol": -1.79, "LDA": -2.13, "HSE06": -1.44}], "agreement": {"margin": 0.015, "all methods": {"on_each_member's_sign": {"agree": 3, "disagree": 0}, "on_each_pair's_order": {"agree": 3, "disagree": 0}}, "r²SCAN against r²SCAN+rVV10": {"on_each_member's_sign": {"agree": 3, "disagree": 0}, "on_each_pair's_order": {"agree": 3, "disagree": 0}, "mean_difference": 0.237, "mean_absolute_difference_as_percent_of_the_mean_size": 13.7, "mean_absolute_difference_in_changes_between_members_as_percent_of_their_mean_size": 27.6}, "PBEsol against r²SCAN+rVV10": {"on_each_member's_sign": {"agree": 3, "disagree": 0}, "on_each_pair's_order": {"agree": 3, "disagree": 0}, "mean_difference": 0.11, "mean_absolute_difference_as_percent_of_the_mean_size": 6.3, "mean_absolute_difference_in_changes_between_members_as_percent_of_their_mean_size": 6.9}, "LDA against r²SCAN+rVV10": {"on_each_member's_sign": {"agree": 3, "disagree": 0}, "on_each_pair's_order": {"agree": 3, "disagree": 0}, "mean_difference": -0.177, "mean_absolute_difference_as_percent_of_the_mean_size": 10.2, "mean_absolute_difference_in_changes_between_members_as_percent_of_their_mean_size": 34.5}, "HSE06 against r²SCAN+rVV10": {"on_each_member's_sign": {"agree": 3, "disagree": 0}, "on_each_pair's_order": {"agree": 3, "disagree": 0}, "mean_difference": 0.367, "mean_absolute_difference_as_percent_of_the_mean_size": 21.2, "mean_absolute_difference_in_changes_between_members_as_percent_of_their_mean_size": 55.2}}}, {"quantity": "the polar phase's d33 with its plane clamped, in pm/V", "methods_and_checks": ["DFT, for one domain at 0 K, from structures that the learned potential PET-MAD proposed. Each functional has its own relaxations. Signs are for an axis along the polarisation, as counted from the fluorite structure. This quantity wasn't checked against measurements in HfO2 or ZrO2."], "members": [{"member": "n = 0 (Zr31SrO63)", "r²SCAN+rVV10": -4.48, "r²SCAN": -3.86, "PBEsol": -4.27, "LDA": -4.87, "HSE06": -3.45}, {"member": "n = 1 (Zr31SrO62)", "r²SCAN+rVV10": -4.88, "r²SCAN": -4.15, "PBEsol": -4.67, "LDA": -5.33, "HSE06": -3.62}, {"member": "n = 2 (Zr31SrO61)", "r²SCAN+rVV10": -5.48, "r²SCAN": -4.59, "PBEsol": -5.37, "LDA": -6.26, "HSE06": -3.88}], "agreement": {"margin": 0.05, "all methods": {"on_each_member's_sign": {"agree": 3, "disagree": 0}, "on_each_pair's_order": {"agree": 3, "disagree": 0}}, "r²SCAN against r²SCAN+rVV10": {"on_each_member's_sign": {"agree": 3, "disagree": 0}, "on_each_pair's_order": {"agree": 3, "disagree": 0}, "mean_difference": 0.747, "mean_absolute_difference_as_percent_of_the_mean_size": 15.1, "mean_absolute_difference_in_changes_between_members_as_percent_of_their_mean_size": 27.0}, "PBEsol against r²SCAN+rVV10": {"on_each_member's_sign": {"agree": 3, "disagree": 0}, "on_each_pair's_order": {"agree": 3, "disagree": 0}, "mean_difference": 0.177, "mean_absolute_difference_as_percent_of_the_mean_size": 3.6, "mean_absolute_difference_in_changes_between_members_as_percent_of_their_mean_size": 10.0}, "LDA against r²SCAN+rVV10": {"on_each_member's_sign": {"agree": 3, "disagree": 0}, "on_each_pair's_order": {"agree": 3, "disagree": 0}, "mean_difference": -0.54, "mean_absolute_difference_as_percent_of_the_mean_size": 10.9, "mean_absolute_difference_in_changes_between_members_as_percent_of_their_mean_size": 39.0}, "HSE06 against r²SCAN+rVV10": {"on_each_member's_sign": {"agree": 3, "disagree": 0}, "on_each_pair's_order": {"agree": 3, "disagree": 0}, "mean_difference": 1.3, "mean_absolute_difference_as_percent_of_the_mean_size": 26.2, "mean_absolute_difference_in_changes_between_members_as_percent_of_their_mean_size": 57.0}}}, {"quantity": "the tetragonal phase's mean static permittivity", "methods_and_checks": ["DFT, for one domain at 0 K, from structures that the learned potential PET-MAD proposed. Each functional has its own relaxations. Against measurements, the static permittivity of stress-free cells in r²SCAN+rVV10 had errors of −31 to +145% (8 values) in HfO2 and its alloys and −11 to +27% (6 values) in ZrO2 and its alloys."], "members": [{"member": "n = 0 (Zr31SrO63)", "r²SCAN+rVV10": 52.5, "r²SCAN": 66.1, "PBEsol": 56.5, "LDA": 41.0, "HSE06": 79.3}, {"member": "n = 1 (Zr31SrO62)", "r²SCAN+rVV10": 50.5, "r²SCAN": 58.6, "PBEsol": 57.2, "LDA": 41.6, "HSE06": 61.5}, {"member": "n = 2 (Zr31SrO61)", "note": "In r²SCAN, PBEsol and HSE06 the tetragonal cell has distorted with the cell's own period, and only 52 to 57% of the Hf and Zr that could have eight bonds keep them. That can halve its permittivity. The other methods are in a less distorted form. The tetragonal phase's atoms moved further after its cell was relaxed, which leaves a stress of 0.8 GPa in r²SCAN and 1.0 GPa in PBEsol.", "r²SCAN+rVV10": 47.2, "r²SCAN": 39.1, "PBEsol": 42.3, "LDA": 43.7, "HSE06": 34.2}], "agreement": {"margin": 0.4, "all methods": {"on_each_member's_sign": {"agree": 3, "disagree": 0}, "on_each_pair's_order": {"agree": 0, "disagree": 3}}, "r²SCAN against r²SCAN+rVV10": {"on_each_member's_sign": {"agree": 3, "disagree": 0}, "on_each_pair's_order": {"agree": 3, "disagree": 0}, "mean_difference": 4.53, "mean_absolute_difference_as_percent_of_the_mean_size": 19.8, "mean_absolute_difference_in_changes_between_members_as_percent_of_their_mean_size": 409.4}, "PBEsol against r²SCAN+rVV10": {"on_each_member's_sign": {"agree": 3, "disagree": 0}, "on_each_pair's_order": {"agree": 2, "disagree": 1}, "mean_difference": 1.93, "mean_absolute_difference_as_percent_of_the_mean_size": 10.4, "mean_absolute_difference_in_changes_between_members_as_percent_of_their_mean_size": 218.9}, "LDA against r²SCAN+rVV10": {"on_each_member's_sign": {"agree": 3, "disagree": 0}, "on_each_pair's_order": {"agree": 0, "disagree": 3}, "mean_difference": -7.97, "mean_absolute_difference_as_percent_of_the_mean_size": 15.9, "mean_absolute_difference_in_changes_between_members_as_percent_of_their_mean_size": 150.9}, "HSE06 against r²SCAN+rVV10": {"on_each_member's_sign": {"agree": 3, "disagree": 0}, "on_each_pair's_order": {"agree": 3, "disagree": 0}, "mean_difference": 8.27, "mean_absolute_difference_as_percent_of_the_mean_size": 33.8, "mean_absolute_difference_in_changes_between_members_as_percent_of_their_mean_size": 750.9}}}, {"quantity": "the monoclinic phase's mean static permittivity", "methods_and_checks": ["DFT, for one domain at 0 K, from structures that the learned potential PET-MAD proposed. Each functional has its own relaxations. Against measurements, the static permittivity of stress-free cells in r²SCAN+rVV10 had errors of −31 to +145% (8 values) in HfO2 and its alloys and −11 to +27% (6 values) in ZrO2 and its alloys."], "members": [{"member": "n = 0 (Zr31SrO63)", "r²SCAN+rVV10": 19.9, "r²SCAN": 20.3, "PBEsol": 20.7, "LDA": 19.5, "HSE06": 19.5}, {"member": "n = 1 (Zr31SrO62)", "r²SCAN+rVV10": 20.0, "r²SCAN": 20.3, "PBEsol": 20.9, "LDA": 19.7, "HSE06": 19.5}, {"member": "n = 2 (Zr31SrO61)", "note": "Its own record lists a doubt. In LDA the monoclinic phase's gap is under 0.6 eV, where a functional's error in the gap can weigh heavily on the responses.", "r²SCAN+rVV10": 20.3, "r²SCAN": 20.6, "PBEsol": 21.7, "LDA": 21.0, "HSE06": 19.6}], "agreement": {"margin": 0.2, "all methods": {"on_each_member's_sign": {"agree": 3, "disagree": 0}, "on_each_pair's_order": {"agree": 0, "disagree": 0, "too_close_to_tell": 3}}, "r²SCAN against r²SCAN+rVV10": {"on_each_member's_sign": {"agree": 3, "disagree": 0}, "on_each_pair's_order": {"agree": 2, "disagree": 0, "too_close_to_tell": 1}, "mean_difference": 0.333, "mean_absolute_difference_as_percent_of_the_mean_size": 1.7, "mean_absolute_difference_in_changes_between_members_as_percent_of_their_mean_size": 25.0}, "PBEsol against r²SCAN+rVV10": {"on_each_member's_sign": {"agree": 3, "disagree": 0}, "on_each_pair's_order": {"agree": 2, "disagree": 0, "too_close_to_tell": 1}, "mean_difference": 1.03, "mean_absolute_difference_as_percent_of_the_mean_size": 5.1, "mean_absolute_difference_in_changes_between_members_as_percent_of_their_mean_size": 150.0}, "LDA against r²SCAN+rVV10": {"on_each_member's_sign": {"agree": 3, "disagree": 0}, "on_each_pair's_order": {"agree": 2, "disagree": 0, "too_close_to_tell": 1}, "mean_difference": 0.0, "mean_absolute_difference_as_percent_of_the_mean_size": 2.3, "mean_absolute_difference_in_changes_between_members_as_percent_of_their_mean_size": 275.0}, "HSE06 against r²SCAN+rVV10": {"on_each_member's_sign": {"agree": 3, "disagree": 0}, "on_each_pair's_order": {"agree": 0, "disagree": 0, "too_close_to_tell": 3}, "mean_difference": -0.533, "mean_absolute_difference_as_percent_of_the_mean_size": 2.7, "mean_absolute_difference_in_changes_between_members_as_percent_of_their_mean_size": 75.0}}}]}